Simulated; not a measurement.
{"formula": "C3H9ClOPdS", "space_group": "P2_1/c", "property": "Bader charges", "method": {"name": "r²SCAN+rVV10, with Bader's analysis of the density", "program": "our DFT code", "known_error": "In our tests on over 100 crystals, our DFT code's and VASP's mean charges of an element differed by 0.01 e in the median, and by about 0.3 e at most, in perchlorates, where our DFT code's match a calculation with all the electrons."}, "notes": ["Sites are numbered by element in the order of the structure's list, and are given only where an element's atoms differ by 0.05 e or more.", "A Bader charge is not an oxidation state: in a salt it's usually smaller, and in an alloy it also counts how the atoms share the space.", "Our own script averages the atoms' charges, and gives any maximum of the density on a bond between two like atoms of a non-metal or metalloid to those atoms.", "The remaining notes are on the crystal's structure and ground state.", "In a crystal of molecules, the gap in r²SCAN+rVV10 was typically 35 to 45% narrower than by G₀W₀ in our tests."], "values": {"mean_charges_e": {"Pd": 0.42, "H": 0.08, "C": -0.21, "O": -1.34, "S": 1.39, "Cl": -0.56}, "charges_of_unlike_sites_e": {"H1": 0.02, "H2": 0.02, "H3": 0.03, "H4": 0.1, "H5": 0.11, "H6": 0.12, "H7": 0.12, "H8": 0.12, "H9": 0.09}, "mean_basin_volumes_Å3": {"Pd": 20.4, "H": 6.1, "C": 11.1, "O": 18.2, "S": 10.6, "Cl": 27.7}}, "structure": {"cell": {"a": 8.941, "b": 7.394, "c": 11.311, "beta": 117.02}, "sites": [["Pd", "4e", 0.0498, 0.2083, 0.0895], ["H", "4e", 0.0431, 0.5969, 0.7628], ["H", "4e", 0.0579, 0.0341, 0.4014], ["H", "4e", 0.2143, 0.6316, 0.9247], ["H", "4e", 0.2193, 0.6551, 0.1688], ["H", "4e", 0.2095, 0.5734, 0.3146], ["H", "4e", 0.3116, 0.242, 0.4116], ["H", "4e", 0.4094, 0.6175, 0.3171], ["H", "4e", 0.4103, 0.0946, 0.3414], ["H", "4e", 0.4889, 0.6981, 0.5805], ["C", "4e", 0.0814, 0.598, 0.8695], ["C", "4e", 0.2803, 0.572, 0.2577], ["C", "4e", 0.3909, 0.2346, 0.3617], ["O", "4e", 0.4026, 0.1517, 0.6432], ["S", "4e", 0.2898, 0.152, 0.7064], ["Cl", "4e", 0.1986, 0.5385, 0.5378]], "relaxed_in": "r²SCAN+rVV10", "starting_structure": "a measured one from the Crystallography Open Database"}, "ground_state": {"method": "r²SCAN+rVV10", "program": "our DFT code", "energy_above_hull_meV_per_atom": 192, "magnetic_order": "none"}, "run_times": {"this_property": ["Our DFT code, r²SCAN+rVV10 single point with Bader charges (64 atoms, 72 k-points): 59 s on 16 vCPUs (Intel Xeon)."]}}